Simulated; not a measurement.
{"formula": "ScNb4Ru5", "space_group": "P4/mmm", "property": "electric field gradients and quadrupole couplings", "method": {"name": "r²SCAN", "program": "dft", "known_error": "In our tests on 74 crystals, none a known magnet or with a U, 83 quadrupole couplings lay typically 10% from the measured ones, but small ones can be far off, and in four salts with nearly degenerate d orbitals Fe's Mössbauer splittings were mostly 1.6 to 3 times too large."}, "notes": ["The gradients are those of the magnetic state, whose order, uneven filling of the orbitals or slight distortion can give a site a gradient or an asymmetry that the structure's symmetry forbids. An NQR line leaves out the hyperfine field of that order, which would split it."], "caution": "Some of these results are doubtful; see the notes after them.", "structure": {"cell": {"a": 3.172, "c": 15.803}, "sites": [["Sc", "1a", 0, 0, 0], ["Nb", "2g", 0, 0, 0.2007], ["Nb", "2g", 0, 0, 0.4002], ["Ru", "1d", 0.5, 0.5, 0.5], ["Ru", "2h", 0.5, 0.5, 0.1058], ["Ru", "2h", 0.5, 0.5, 0.3031]], "relaxed_in": "r²SCAN", "starting_structure": "a calculated one from the Alexandria database"}, "values": {"sites": null}, "ground_state": {"method": "r²SCAN", "program": "dft", "energy_above_hull_meV_per_atom": 59, "magnetic_order": "ferromagnetic", "kind_of_order_is_decided_in_this_method": false}, "notes_on_the_results": {"notes": ["The gradients are for atoms at rest. Vzz is the tensor's principal value of largest size, in 10²¹ V/m², and η its asymmetry. C_Q is the size of eQVzz/h, for ⁹³Nb, which has spin 9/2 and Q = −320 mb (Stone, IAEA, INDC(NDS)-0833, 2021). A site's number counts its element's sites in the structure's order. None is given as a value, since a gradient at Nb didn't settle.", "At Nb1, Vzz = +0.51 along c and η = 0, so ⁹³Nb has C_Q = 3.98 MHz and its highest NQR line at 0.663 MHz.", "The gradient at Nb2 didn't settle, since its Vzz of about +0.15 changes by 0.05 on a coarser mesh of k-points.", "By Löwdin's projections, Nb1's d orbitals hold 4.12 electrons, and dxy + dx²−y² − (dxz + dyz)/2 − dz² is +0.01, with z along the axis of Vzz. These counts move charge from anions to cations, so they compare only between sites with like neighbours, and to about 0.03 electron. A positive imbalance makes Vzz more positive, but uneven p orbitals, which aren't counted, often outweigh it.", "Vzz at other sites: Sc −0.38, Ru1 −0.84, Ru2 +1.39, Ru3 −2.38.", "At another element's site that isn't called unsure, a coarser mesh of k-points may change the gradient by up to a quarter, or by 0.04 × 10²¹ V/m² where it is small.", "The remaining notes are on the crystal's structure and ground state.", "The magnetic order is undecided, since the lowest states are too close to rank with confidence. DFT often gives a metal weak moments that the real one lacks, so this one's may not be real.", "The ground state leaves out spin–orbit coupling, which is strong on Ru, and can change or remove the moments, and with them the order and any gap."]}, "run_times": {"this_property": ["r²SCAN single point with electric field gradients, 2 runs (10 atoms, spin-polarised): 37 s (1,176 k-points) and 58 s (2,592 k-points) on 16 vCPUs (AMD EPYC).", "r²SCAN single point (10 atoms, 576 k-points, spin-polarised): 31 s on 16 vCPUs (AMD EPYC).", "Together these used 34 vCPU-minutes."]}}